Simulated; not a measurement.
{"formula": "Ni2HfAl", "space_group": "Fm-3m", "property": "relaxed structure and formation energy", "method": {"name": "r²SCAN", "program": "dft", "known_error": "On alloys and other crystals with few anions or none in our tests, it missed measured formation enthalpies by 0.05 eV per atom and volumes by 1.5% on average."}, "notes": ["A learned potential took the relaxation's first steps, and DFT finished it. No distortion of lower symmetry was looked for, except any that an order of spins or orbitals brings, so the crystal may be unstable against one.", "The values with spin–orbit coupling rest on a further run, with no atom moved. All the others leave it out.", "The hull is built from a list of measured and predicted phases of these elements, in the same method. Most of those were relaxed by a learned potential and then loosely by DFT, which in a few left the potential's cell as it was.", "In our tests the cohesive energies of 22 transition metals missed by 0.4 eV per atom on average, and a compound carries its elements' errors in proportion.", "The states at the Fermi level are averaged over about 0.1 eV.", "The formation energy is relative to ferromagnetic fcc Ni, hcp Hf and fcc Al.", "A real form can lie above another if it is made at high pressure or temperature. DFT can also misrank two forms, as r²SCAN puts rutile above anatase, and hcp Co above bcc."], "values": {"formation_energy_eV_per_atom": -0.636, "energy_above_hull_meV_per_atom": 17, "cohesive_energy_eV_per_atom": 5.45, "band_gap_eV": 0.0, "states_at_fermi_level_per_eV_per_atom": 0.67, "unenhanced_sommerfeld_coefficient_mJ_per_K2_per_mol_of_atoms": 1.58, "density_g_per_cm3": 9.72, "volume_Å3_per_atom": 13.79, "magnetic_order": "none", "formation_energy_with_spin_orbit_eV_per_atom": -0.639, "band_gap_with_spin_orbit_eV": 0.0, "states_at_fermi_level_with_spin_orbit_per_eV_per_atom": 0.66, "dimensions_of_bonding": 3, "is_polar": false, "nearest_neighbours_Å": {"Ni–Al": 2.62, "Ni–Hf": 2.62}, "neighbours": {"Ni": "4 Hf at 2.62 Å, 4 Al at 2.62 Å and 6 Ni at 3.02 Å", "Hf": "8 Ni at 2.62 Å and 6 Al at 3.02 Å", "Al": "8 Ni at 2.62 Å and 6 Hf at 3.02 Å"}, "lowest_mixture_of_other_formulas": [{"formula": "HfNiAl", "space_group": "P-62m", "share_of_atoms": 0.5, "formation_energy_eV_per_atom": -0.674, "structure_is_from": "the Materials Project"}, {"formula": "HfNi3", "space_group": "R-3m", "share_of_atoms": 0.333, "formation_energy_eV_per_atom": -0.498, "structure_is_from": "the Materials Project"}, {"formula": "NiAl", "space_group": "Pm-3m", "share_of_atoms": 0.167, "formation_energy_eV_per_atom": -0.676, "structure_is_from": "the Materials Project"}], "energy_above_that_mixture_meV_per_atom": -20}, "measured": ["The measured superconducting critical temperature is 0.74 K (quoted by Sreenivasa Reddy et al., arXiv:1603.01104, 2016).", "Measured: Sommerfeld coefficient 2.712 mJ/(K²·mol of atoms) (Heusler).", "Measured: formation enthalpy -232.8 kJ/mol (high-temperature direct synthesis calorimetry)."], "structure": {"cell": {"a": 6.042}, "sites": [["Ni", "8c", 0.25, 0.25, 0.25], ["Hf", "4a", 0, 0, 0], ["Al", "4b", 0.5, 0.5, 0.5]], "relaxed_in": "r²SCAN", "before_relaxation": {"source": "a calculated one from the Materials Project", "space_group": "Fm-3m", "cell": {"a": 6.03}, "sites": [["Ni", "8c", 0.25, 0.25, 0.25], ["Hf", "4a", 0, 0, 0], ["Al", "4b", 0.5, 0.5, 0.5]]}}, "notes_on_the_results": {"notes": ["The crystal lies 17 meV per atom above another structure of this formula, one from Alexandria in space group P6_3/mmc. That structure has a formation energy of −0.653 eV per atom and 14.2 Å³ per atom, and is listed with 8 atoms in its primitive cell. On its own mesh of k-points, that structure's gap is zero in r²SCAN.", "The relaxed crystal is itself among the listed phases, one from the Materials Project, and the Materials Project or the COD lists a sample in its space group.", "No lower state came from starting with parallel or opposed spins."]}, "run_times": {"relaxation_and_ground_state": ["r²SCAN single point, 15 runs: from 4 s (4 atoms, 8×8×8 k-mesh, spin-polarised, light settings) to 85 s (8 atoms, 256 k-points, spin-polarised, light settings) on 4 vCPUs, summing to 6.2 min.", "r²SCAN relaxation, 2 runs (4 atoms): 9 s (9×9×9 k-mesh, 3 steps) and 36 s (16×16×16 k-mesh, 4 steps) on 4 vCPUs (Intel Xeon).", "r²SCAN single point with band energies (4 atoms, 9×9×9 k-mesh, bands at 132 k-points): 8 s on 4 vCPUs (AMD EPYC).", "r²SCAN single point with density of states (4 atoms, 14×14×14 k-mesh): 14 s on 4 vCPUs (AMD EPYC).", "r²SCAN+SOC single point with density of states (4 atoms, 14×14×14 k-mesh): 16 s on 16 vCPUs (AMD EPYC).", "Together these used 34 vCPU-minutes."]}}